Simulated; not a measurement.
{"molecule": "IrOCl3", "what": "How trichlorooxoiridium ionises, takes up an electron and breaks into ions, in the gas", "formula": "Cl3IrO", "about": "Each species is calculated as one molecule in vacuum, in its lowest form found. Molecules are chosen to fill series, and some have never been made.", "series": ["The ions of MOCl3, in the gas", "The ions of Ir(O)X3, in the gas", "The ions of IrOClₙ, in the gas", "Ions by the loss of O from MOCl3, in the gas", "Ions by the loss of O from Ir(O)X3, in the gas", "Ions by the loss of O from IrOClₙ, in the gas", "Ions by the loss of Cl from MOCl3, in the gas", "Ions by the loss of X from Ir(O)X3, in the gas", "Ions by the loss of Cl from IrOClₙ, in the gas"], "method": {"program": "PySCF 2.15.1, with density fitting. Our own code converges most of its orbitals, by direct minimisation, moves the atoms, and does some of its sums in a faster order.", "structures": "Relaxed in ωB97X-D3(BJ) and def2-TZVP (def2-SVP on C and H past 12 atoms), with core potentials beyond Kr, and with diffuse s and p functions for an anion. Differences of its forces gave the harmonic vibrations. Hirshfeld's charges and spins rest on spherical, spin-restricted Hartree–Fock atoms in their ground configurations, with fractional fillings.", "search": "A neutral's shapes, conformers and spins were searched with the learned potential OrbMol-v2, and then with DFT. Each ion was relaxed in its likely spins, first in def2-SVP, from the neutral's structure, from forms that the potential proposed and, with up to 8 atoms, from stretched and bent ones. It's the lowest form that any start reached, even if its bonds changed. Other isomers weren't searched for, and may lie lower.", "energies": "Differences of single points on those structures, with all electrons and scalar relativity (X2C), in x2c-TZVPPall with diffuse s, p and d functions (on H, x2c-TZVPall with a diffuse s). Each electronic state is the lowest found in ωB97X-D3(BJ), and the other methods start from it. Open shells are unrestricted, and so is a singlet where that was found to lower it. The main method is ωB97M-V, whose VV10 term is added after convergence, and B2GP-PLYP is a double hybrid. Each species has the spin that is lowest in ωB97M-V, unless all three other functionals put another lower. PBE0, and r²SCAN more so, tend to spread a hole or an extra electron too widely, which makes such ions too stable. An anion counts only if it holds its electron, in ωB97M-V and at its own structure, since the energy of one that doesn't depends on the basis.", "CCSD(T)": "On BHandHLYP's determinant of the same state, in x2c-QZVPPall with diffuse s to f functions (on H, x2c-TZVPPall with diffuse s and p). The empty orbitals are cut to the natural ones with fillings over about 10⁻⁴, and MP2 adds the rest. The valence is correlated, with the outer core of groups 1 to 12 and the filled d shell of groups 13 and 14. It isn't extrapolated to a complete basis.", "shared_terms": "Every method's value includes the same spin–orbit shift, from two-component X2C with Boettger's screening, in a split-valence basis, with 30% exact and 70% non-collinear Slater exchange, whose spin part is scaled where a transition metal's spin would otherwise change. In tests that scaling itself lowered a state by up to 0.14 eV (2% of an ionisation energy), and which states had it isn't recorded. The shift can also miss much of a degenerate level's lowering, which matters most in small radicals of heavy metals. Adiabatic values and thresholds are for 0 K, with the same unscaled zero-point energies. Vertical ones have none. An affinity is positive where the anion lies below the neutral.", "neutrals_whose_search_was_refined_in_PBE0-D3(BJ)_in_dft": ["IrCl3"]}, "checks_against_measurements": ["On 24 measured vertical ionisation energies of transition metals' compounds (d⁰ and d¹⁰ halides and oxides, metallocenes and two carbonyls), ωB97M-V is off by a mean of 0.22 eV (2.3%), which passes the limit of 5% that was set beforehand, as do its trends. It had no case like this one, so this counts as unchecked.", "On 23 measured adiabatic ionisation energies of transition metals' compounds (small oxides, carbonyls, Cp compounds and three monofluorides), ωB97M-V is off by a mean of 0.22 eV (2.9%), which passes the limit of 5% that was set beforehand, as do its trends. It had no case like this one, so this counts as unchecked.", "On 36 measured adiabatic electron affinities of transition metals' compounds (mostly oxides and carbonyls, with only two halides), ωB97M-V is off by a mean of 0.20 eV (9.8%), which passes the limit of 12% that was set beforehand, as do its trends. It had no case like this one, so this counts as unchecked.", "On 14 measured vertical detachment energies (two thirds of them of metal halides' closed-shell anions), ωB97M-V is off by a mean of 0.13 eV (2.7%), but that is too few to judge. It gave no value for 1 more. Its mean signed error is -2.0%, and its largest is 0.22 eV. Its differences between related molecules are 17% off, and 5 of the 5 that are clearly not zero have the right sign. The other methods' mean errors are PBE0-D3(BJ) 11.1% on 14, r²SCAN-D4 15.0% on 14, B2GP-PLYP-D3(BJ) 5.4% on 14, CCSD(T) 1.2% on 14.", "On 16 measured thresholds of dissociative ionisation (of halomethanes, three hydrides and three carbonyls), ωB97M-V is off by a mean of 0.25 eV (2.1%), which passes the limit of 3% that was set beforehand, as do its trends. It had no case like this one, so this counts as unchecked.", "Vertical affinities and the other thresholds have no check of their own."], "check_of_the_search": "120 of these molecules, of up to 25 atoms, were drawn at random and calculated again from other starts, with twice the search. Of 63 main-group ones, 59 kept their ionisation energies and adiabatic affinity within 0.05 eV (about 0.5% of an ionisation energy), and in 1 a value changed by over 0.2 eV or only one search found the ion. Of 57 with a transition metal, 54 kept their ionisation energies and adiabatic affinity within 0.05 eV (about 0.5% of an ionisation energy), and in none a value changed by over 0.2 eV or only one search found the ion.", "check_in_a_second_code": "Psi4 1.11 repeated ωB97M-V's single points for 56 small molecules drawn at random, from its own first guess and with no search for the electronic state. Of 99 adiabatic ionisation energies and affinities, 88 agree within 0.02 eV (about 0.2% of an ionisation energy, or 1% of an affinity), and 9 differ by over 0.1 eV. In 8 of those Psi4's total energies are the higher, as they would be if it stopped in a higher state. The median difference is 0.3 meV. ", "doubts": ["Some of these results are doubtful; see the notes after them."], "ionisation": {"vertical_ionisation_energy": {"eV": {"ωB97M-V": 10.24, "PBE0-D3(BJ)": 9.93, "r²SCAN-D4": 9.58, "B2GP-PLYP-D3(BJ)": 10.04, "CCSD(T)": 10.03}, "agreement": "They agree on its sign, and span 0.66 eV (6% of ωB97M-V's).", "of_which_eV": {"spin–orbit": -0.11}}, "adiabatic_ionisation_energy": {"eV": {"ωB97M-V": 10.12, "PBE0-D3(BJ)": 9.84, "r²SCAN-D4": 9.56, "B2GP-PLYP-D3(BJ)": 10.08, "CCSD(T)": 10.01}, "agreement": "They agree on its sign, and span 0.56 eV (6% of ωB97M-V's).", "of_which_eV": {"zero-point": 0.0, "spin–orbit": 0.02}}, "the_ion's_relaxation_from_the_neutral's_structure_in_ωB97M-V_eV": -0.25, "the_orbital_that_is_emptied_in_ωB97M-V": {"percent_on": {"Cl 3p": 45, "Ir 5d": 44, "O 2p": 10}, "rms_radius_Å": 1.9, "without_that_electron_it_is_a": "doublet"}}, "attachment": {"vertical_electron_affinity": {"eV": {"ωB97M-V": 3.05, "PBE0-D3(BJ)": 2.88, "r²SCAN-D4": 2.68, "B2GP-PLYP-D3(BJ)": 2.68, "CCSD(T)": 2.87}, "agreement": "They agree on its sign, and span 0.37 eV (12% of ωB97M-V's).", "of_which_eV": {"spin–orbit": 0.18}}, "adiabatic_electron_affinity": {"eV": {"ωB97M-V": 3.87, "PBE0-D3(BJ)": 3.67, "r²SCAN-D4": 3.55, "B2GP-PLYP-D3(BJ)": 3.42, "CCSD(T)": 3.75}, "agreement": "They agree on its sign, and span 0.45 eV (12% of ωB97M-V's).", "of_which_eV": {"zero-point": 0.02, "spin–orbit": 0.04}}, "anion's_vertical_detachment_energy": {"eV": {"ωB97M-V": 4.78, "PBE0-D3(BJ)": 4.52, "r²SCAN-D4": 4.19, "B2GP-PLYP-D3(BJ)": 4.9, "CCSD(T)": 4.61}, "agreement": "They agree on its sign, and span 0.71 eV (15% of ωB97M-V's)."}, "the_ion's_relaxation_from_the_neutral's_structure_in_ωB97M-V_eV": -0.94, "the_extra_electron's_orbital_in_the_relaxed_anion_in_ωB97M-V": {"percent_on": {"Ir 5d": 51, "O 2p": 25, "Cl 3p": 23}, "rms_radius_Å": 1.7, "without_that_electron_it_is_a": "singlet"}}, "breaking": {"a_threshold_is": "The least energy that an electron has to bring, for two parts at rest in their lowest forms. An ion can appear later than that, since no barrier or rate of breaking is calculated, and attachment happens only at the molecule's resonances, which aren't calculated either. A negative threshold means that the step gives out energy. To break a bond into neutrals or an ion pair, an electron usually has to excite the molecule first, which can take several eV more than the energy given. Only the breaks that are listed were calculated, and another, such as one within a ligand or the loss of H2 or HX, may need less.", "breaks": [{"parts": [{"species": "IrCl3", "name": "iridium trichloride", "spins": {"IrCl3": "triplet", "IrCl3⁺": "doublet", "IrCl3⁻": "doublet"}, "in_ωB97M-V_eV": {"adiabatic ionisation energy": 9.59, "adiabatic electron affinity": 3.55}}, {"species": "O", "name": "oxygen atom", "spins": {"O": "triplet", "O⁺": "quartet", "O⁻": "doublet"}, "in_ωB97M-V_eV": {"adiabatic ionisation energy": 13.79, "adiabatic electron affinity": 1.47}}], "thresholds": [{"bond dissociation energy at 0 K": "IrOCl3 → IrCl3 + O", "eV": {"ωB97M-V": 3.66, "PBE0-D3(BJ)": 3.76, "r²SCAN-D4": 4.17, "B2GP-PLYP-D3(BJ)": 4.25, "CCSD(T)": 3.96}, "agreement": "They agree on its sign, and span 0.59 eV (16% of ωB97M-V's).", "of_which_eV": {"zero-point": -0.09, "spin–orbit": -0.14}}, {"dissociative ionisation": "e⁻ + IrOCl3 → IrCl3⁺ + O + 2 e⁻", "eV": {"ωB97M-V": 13.24, "PBE0-D3(BJ)": 13.14, "r²SCAN-D4": 13.36, "B2GP-PLYP-D3(BJ)": 13.5, "CCSD(T)": 13.39}, "agreement": "They agree on its sign, and span 0.36 eV (3% of ωB97M-V's).", "of_which_eV": {"zero-point": -0.09, "spin–orbit": -0.17}, "dissociation_energy_of_IrOCl3⁺_into_these_in_ωB97M-V_eV": 3.12}, {"dissociative ionisation": "e⁻ + IrOCl3 → IrCl3 + O⁺ + 2 e⁻", "eV": {"ωB97M-V": 17.44, "PBE0-D3(BJ)": 17.59, "r²SCAN-D4": 17.86, "B2GP-PLYP-D3(BJ)": 17.89, "CCSD(T)": 17.47}, "agreement": "They agree on its sign, and span 0.45 eV (3% of ωB97M-V's).", "of_which_eV": {"zero-point": -0.09, "spin–orbit": -0.14}, "dissociation_energy_of_IrOCl3⁺_into_these_in_ωB97M-V_eV": 7.32}, {"dissociative attachment": "e⁻ + IrOCl3 → IrCl3⁻ + O", "eV": {"ωB97M-V": 0.1, "PBE0-D3(BJ)": 0.49, "r²SCAN-D4": 1.07, "B2GP-PLYP-D3(BJ)": 0.88, "CCSD(T)": 0.51}, "agreement": "They agree on its sign, and span 0.97 eV (970% of ωB97M-V's).", "of_which_eV": {"zero-point": -0.11, "spin–orbit": -0.18}, "dissociation_energy_of_IrOCl3⁻_into_these_in_ωB97M-V_eV": 3.97}, {"dissociative attachment": "e⁻ + IrOCl3 → IrCl3 + O⁻", "eV": {"ωB97M-V": 2.19, "PBE0-D3(BJ)": 2.39, "r²SCAN-D4": 2.68, "B2GP-PLYP-D3(BJ)": 2.87, "CCSD(T)": 2.57}, "agreement": "They agree on its sign, and span 0.68 eV (31% of ωB97M-V's).", "of_which_eV": {"zero-point": -0.09, "spin–orbit": -0.14}, "dissociation_energy_of_IrOCl3⁻_into_these_in_ωB97M-V_eV": 6.06}, {"ion pair": "e⁻ + IrOCl3 → IrCl3⁺ + O⁻ + e⁻", "eV": {"ωB97M-V": 11.77, "PBE0-D3(BJ)": 11.78, "r²SCAN-D4": 11.88, "B2GP-PLYP-D3(BJ)": 12.13, "CCSD(T)": 12.0}, "agreement": "They agree on its sign, and span 0.36 eV (3% of ωB97M-V's).", "of_which_eV": {"zero-point": -0.09, "spin–orbit": -0.17}}]}, {"parts": [{"species": "IrOCl2", "name": "dichlorooxoiridium", "spins": {"IrOCl2": "doublet", "IrOCl2⁺": "singlet", "IrOCl2⁻": "triplet"}, "in_ωB97M-V_eV": {"adiabatic ionisation energy": 9.81, "adiabatic electron affinity": 2.89}}, {"species": "Cl", "name": "chlorine atom", "spins": {"Cl": "doublet", "Cl⁺": "triplet", "Cl⁻": "singlet"}, "in_ωB97M-V_eV": {"adiabatic ionisation energy": 12.99, "adiabatic electron affinity": 3.59}}], "thresholds": [{"bond dissociation energy at 0 K": "IrOCl3 → IrOCl2 + Cl", "eV": {"ωB97M-V": 2.0, "PBE0-D3(BJ)": 2.09, "r²SCAN-D4": 2.25, "B2GP-PLYP-D3(BJ)": 2.15, "CCSD(T)": 2.06}, "agreement": "They agree on its sign, and span 0.25 eV (12% of ωB97M-V's).", "of_which_eV": {"zero-point": -0.04, "spin–orbit": 0.05}}, {"dissociative ionisation": "e⁻ + IrOCl3 → IrOCl2⁺ + Cl + 2 e⁻", "eV": {"ωB97M-V": 11.82, "PBE0-D3(BJ)": 11.77, "r²SCAN-D4": 11.71, "B2GP-PLYP-D3(BJ)": 11.6, "CCSD(T)": 11.64}, "agreement": "They agree on its sign, and span 0.22 eV (2% of ωB97M-V's).", "of_which_eV": {"zero-point": -0.03, "spin–orbit": 0.03}, "dissociation_energy_of_IrOCl3⁺_into_these_in_ωB97M-V_eV": 1.7}, {"dissociative ionisation": "e⁻ + IrOCl3 → IrOCl2 + Cl⁺ + 2 e⁻", "eV": {"ωB97M-V": 14.99, "PBE0-D3(BJ)": 15.07, "r²SCAN-D4": 15.28, "B2GP-PLYP-D3(BJ)": 15.03, "CCSD(T)": 14.96}, "agreement": "They agree on its sign, and span 0.32 eV (2% of ωB97M-V's).", "of_which_eV": {"zero-point": -0.04, "spin–orbit": 0.07}, "dissociation_energy_of_IrOCl3⁺_into_these_in_ωB97M-V_eV": 4.87}, {"dissociative attachment": "e⁻ + IrOCl3 → IrOCl2⁻ + Cl", "eV": {"ωB97M-V": -0.89, "PBE0-D3(BJ)": -0.65, "r²SCAN-D4": -0.39, "B2GP-PLYP-D3(BJ)": -0.56, "CCSD(T)": -0.74}, "agreement": "They agree on its sign, and span 0.50 eV (56% of ωB97M-V's).", "of_which_eV": {"zero-point": -0.07, "spin–orbit": 0.01}, "dissociation_energy_of_IrOCl3⁻_into_these_in_ωB97M-V_eV": 2.98}, {"dissociative attachment": "e⁻ + IrOCl3 → IrOCl2 + Cl⁻", "eV": {"ωB97M-V": -1.58, "PBE0-D3(BJ)": -1.42, "r²SCAN-D4": -1.32, "B2GP-PLYP-D3(BJ)": -1.36, "CCSD(T)": -1.47}, "agreement": "They agree on its sign, and span 0.26 eV (16% of ωB97M-V's).", "of_which_eV": {"zero-point": -0.04, "spin–orbit": 0.09}, "dissociation_energy_of_IrOCl3⁻_into_these_in_ωB97M-V_eV": 2.28}, {"ion pair": "e⁻ + IrOCl3 → IrOCl2⁺ + Cl⁻ + e⁻", "eV": {"ωB97M-V": 8.23, "PBE0-D3(BJ)": 8.25, "r²SCAN-D4": 8.14, "B2GP-PLYP-D3(BJ)": 8.09, "CCSD(T)": 8.12}, "agreement": "They agree on its sign, and span 0.16 eV (2% of ωB97M-V's).", "of_which_eV": {"zero-point": -0.03, "spin–orbit": 0.07}}]}], "notes": ["In ωB97M-V the lowest dissociative ionisation here is e⁻ + IrOCl3 → IrOCl2⁺ + Cl + 2 e⁻, at 11.82 eV. It's the lowest in the other methods too.", "In ωB97M-V the lowest dissociative attachment here is e⁻ + IrOCl3 → IrOCl2 + Cl⁻, at -1.58 eV. It's the lowest in the other methods too."]}, "structures": [{"species": "IrOCl3", "spin": "singlet", "spins_relaxed": ["singlet", "triplet", "quintet"], "starts_relaxed": {"by the learned potential": 42, "by DFT": 16}, "in_ωB97X-D3(BJ)": {"parts": [{"part": "Ir", "count": 1, "Hirshfeld_charge_e": 0.51}, {"part": "O", "count": 1, "distances_Å": {"Ir–O": 1.657}, "Hirshfeld_charge_e": -0.18}, {"part": "Cl", "count": 3, "distances_Å": {"Ir–Cl": 2.22}, "Hirshfeld_charge_e": -0.11}], "angles_degrees": {"Cl–Ir–Cl": [98], "Cl–Ir–O": [119, 120]}, "zero_point_energy_eV": 0.191, "harmonic_wavenumbers_cm⁻¹": "78 78 140 235 237 419 420 422 1045", "atoms_Å": "Ir 0.000 0.000 0.000; O 0.694 -1.297 -0.763; Cl 0.990 1.984 -0.094; Cl -0.327 -0.070 2.194; Cl -2.038 0.651 -0.589"}}, {"species": "IrOCl3⁺", "spin": "doublet", "⟨S²⟩_in_ωB97M-V": 0.77, "spins_relaxed": ["doublet", "quartet"], "starts_relaxed": {"by the learned potential": 26, "by DFT": 17}, "in_ωB97X-D3(BJ)": {"parts": [{"part": "Ir", "count": 1, "Hirshfeld_charge_e": 0.69, "Hirshfeld_spin": 0.44}, {"part": "O", "count": 1, "distances_Å": {"Ir–O": 1.656}, "Hirshfeld_charge_e": -0.04, "Hirshfeld_spin": 0.34}, {"part": "Cl", "count": 1, "distances_Å": {"Ir–Cl": 2.186}, "Hirshfeld_charge_e": 0.1, "Hirshfeld_spin": 0.04}, {"part": "Cl", "count": 2, "distances_Å": {"Ir–Cl": 2.157}, "Hirshfeld_charge_e": 0.12, "Hirshfeld_spin": 0.09}], "angles_degrees": {"Cl–Ir–Cl": [96, 113], "Cl–Ir–O": [108, 119]}, "zero_point_energy_eV": 0.189, "harmonic_wavenumbers_cm⁻¹": "52 92 144 169 208 437 455 462 1033", "atoms_Å": "Ir 0.000 0.000 0.000; O 0.495 -1.420 -0.694; Cl 1.447 1.547 -0.539; Cl 0.200 0.248 2.133; Cl -1.728 1.016 -0.793"}}, {"species": "IrOCl3⁻", "spin": "doublet", "⟨S²⟩_in_ωB97M-V": 0.77, "spins_relaxed": ["doublet", "quartet", "sextet"], "electronic_energies_of_other_low_spins_over_this_one_eV": {"quartet": {"ωB97M-V": 0.08, "PBE0-D3(BJ)": 0.0, "r²SCAN-D4": -0.07, "B2GP-PLYP-D3(BJ)": 0.32}}, "starts_relaxed": {"by the learned potential": 48, "by DFT": 19}, "in_ωB97X-D3(BJ)": {"parts": [{"part": "Ir", "count": 1, "Hirshfeld_charge_e": 0.25, "Hirshfeld_spin": 0.49}, {"part": "O", "count": 1, "distances_Å": {"Ir–O": 1.694}, "Hirshfeld_charge_e": -0.25, "Hirshfeld_spin": 0.45}, {"part": "Cl", "count": 1, "distances_Å": {"Ir–Cl": 2.269}, "Hirshfeld_charge_e": -0.28, "Hirshfeld_spin": -0.01}, {"part": "Cl", "count": 2, "distances_Å": {"Ir–Cl": 2.331}, "Hirshfeld_charge_e": -0.37, "Hirshfeld_spin": 0.04}], "angles_degrees": {"Cl–Ir–Cl": [89, 165], "Cl–Ir–O": [95, 146]}, "zero_point_energy_eV": 0.169, "harmonic_wavenumbers_cm⁻¹": "72 148 161 162 184 325 329 370 983", "atoms_Å": "Ir 0.000 0.000 0.000; O 0.084 -1.595 -0.566; Cl 0.969 2.051 -0.036; Cl 1.097 -0.457 2.005; Cl -1.504 0.707 -1.635"}}], "notes_on_the_results": {"doubts": ["ωB97M-V is 0.41 eV from CCSD(T) for e⁻ + IrOCl3 → IrCl3⁻ + O (and over 0.35 eV for 1 more threshold), so the main value is unsure.", "CCSD(T) is unsure, since its triples move it by 0.87 eV for e⁻ + IrOCl3 → IrCl3⁻ + O (and over 0.6 eV for 2 more thresholds).", "The methods disagree on the spin of IrOCl3⁻: the quartet is lower in r²SCAN-D4, by up to 0.07 eV. The relaxed IrOCl3⁻ is taken as the doublet in every method.", "In the reference determinant of B2GP-PLYP-D3(BJ), IrOCl3⁻ is a mixture of spins (⟨S²⟩ is 1.06, against 0.75 for a pure doublet), which makes B2GP-PLYP-D3(BJ) less sure.", "The quartet of IrCl3⁺ lies too close to its doublet to be sure of its spin.", "The quartet of IrCl3⁻ lies too close to its doublet to be sure of its spin.", "In the reference determinant of B2GP-PLYP-D3(BJ), IrOCl3⁺ at the neutral's structure is a mixture of spins (⟨S²⟩ is 0.97, against 0.75 for a pure doublet), which makes B2GP-PLYP-D3(BJ) less sure.", "In the reference determinant of CCSD(T), IrOCl3 at the anion's structure is a mixture of spins (⟨S²⟩ is 0.85, against 0.00 for a pure singlet), which makes CCSD(T) and B2GP-PLYP-D3(BJ) less sure.", "The run of IrOCl3 at the anion's structure with spin–orbit coupling didn't converge in its own spin, so its values lack that shift."]}, "run_times": ["search over shapes, conformers and spins, with the learned potential OrbMol-v2, 2 runs (4 to 5 atoms): 16 to 31 s each on 4 vCPUs (AMD EPYC).", "ωB97X-D3(BJ) relaxations of a neutral species, with its vibrations, and its single points in four functionals and with spin–orbit coupling, and its ions at that structure, its Hartree–Fock orbitals and its dipole in small fields, in PySCF (5 atoms): 1,343 s on 8 vCPUs (AMD EPYC).", "CCSD(T) in a quadruple-zeta basis, in PySCF, 18 runs (4 to 5 atoms): 134 to 3,826 s each on 16 vCPUs (AMD EPYC, Intel Xeon).", "search over the ions' shapes, conformers and spins, with the learned potential OrbMol-v2, 3 runs (4 to 5 atoms): 23 to 36 s each on 4 vCPUs (AMD EPYC).", "ωB97X-D3(BJ) relaxations of a cation, with its vibrations, and its single points in four functionals and with spin–orbit coupling, in PySCF (5 atoms): 879 s on 8 vCPUs (AMD EPYC).", "ωB97X-D3(BJ) relaxations of an anion, with its vibrations, and its single points in four functionals and with spin–orbit coupling, in PySCF (5 atoms): 1,593 s on 8 vCPUs (AMD EPYC).", "ωB97X-D3(BJ) relaxations of a neutral species, with its vibrations, and its single points in four functionals and with spin–orbit coupling, and its ions at that structure, its Hartree–Fock orbitals and its dipole in small fields, in PySCF, 4 runs (1 to 4 atoms): 20 to 1,928 s each on 4 vCPUs (AMD EPYC).", "ωB97X-D3(BJ) relaxations of a cation, with its vibrations, and its single points in four functionals and with spin–orbit coupling, in PySCF, 4 runs (1 to 4 atoms): 7 to 1,281 s each on 4 vCPUs (AMD EPYC).", "ωB97X-D3(BJ) relaxations of an anion, with its vibrations, and its single points in four functionals and with spin–orbit coupling, in PySCF, 4 runs (1 to 4 atoms): 10 to 1,729 s each on 4 vCPUs (AMD EPYC).", "CCSD(T) in a quadruple-zeta basis, in PySCF, 6 runs (1 atoms): 5 to 10 s each on 4 vCPUs (AMD EPYC).", "a repeat of a neutral's Hartree–Fock orbitals, in PySCF (5 atoms): 15 s on 16 vCPUs (AMD EPYC).", "a repeat of two charges' ωB97M-V single points, for the orbital between them, in PySCF (5 atoms): 158 s on 8 vCPUs (Intel Xeon)."]}